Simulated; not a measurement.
{"material": "amorphous SiO₂/largely crystalline HfO₂ with an oxide layer of 50% Tl and 50% Y", "family": "dipole layers between amorphous silica and largely crystalline hafnia", "design": {"dopant": "Y", "codopant": "Tl", "share": 50}, "added_cations_1e14_per_cm2": {"Tl": 3.63, "Y": 3.63}, "method": "Learned potentials made this structure. NEP89 quenched the two films, and PET-MAD relaxed them, and then, with every mass set to 25 u, melted the middle of the stack at 5000 K, held it at 3200 K for 4.5 ps, cooled it to 1400 K in 9 ps and then to 100 K, and relaxed it. r²SCAN at 500 eV (PAW, Γ point, dipole correction) then relaxed it for up to 12 steps, towards 0.12 eV/Å. Atoms tagged 0 stayed where the potentials put them, and those tagged 2 moved as one body. The undoped stacks' and crystalline oxides' values were calculated beforehand in the DFT code, with the same PAW files. A threshold shift is the vacuum step of a blank, which is the same stack with a layer of HfO₂, less this stack's.", "check_against_measurements": "This method missed its check: for six elements, differences between mean shifts were 0.32 V off, where 0.25 was allowed and predicting no change gives 0.44. That supports a large change's direction, and not its size. The other quantities are unchecked. No measured shift was compared for Tl. Measured with Y alone, in other stacks: −0.14 V for 0.1 nm of its oxide, and −0.22 V for 0.7 nm (Zheng et al., IEEE Transactions on Electron Devices, 2022).", "limits": "There is no silicon channel, gate metal or fixed charge, and the layer was put at the interface by hand. The potentials have no explicit long-range electrostatics. PET-MAD's energies favour large dipoles more than r²SCAN's do, so it probably exaggerates differences between layers. The slab's free faces can set its gap. The melt's height is fixed by an assumed volume for each oxide, which the added thickness mostly repeats.", "note": "This is one small glass. Its step scatters from glass to glass by 0.6 to 1.2 V, depending on the layer, so only the mean of many is a prediction. A state's shares are as the DFT code divides it among the atoms, and another division would give other shares.", "zero_of_the_shifts": "The blank only adds HfO₂ to HfO₂, which should shift nothing, yet its vacuum step lies 0.26 ± 0.05 V from that of the stack with no layer, for an unknown cause. So the zero of these shifts is unsure by about that much, and those from the blank were mostly more negative than the measured ones.", "threshold_shift_of_all_cells_V": {"mean": -0.823, "standard_error": 0.08, "cells": 124, "mean_from_the_stack_with_no_layer": -0.56}, "r2SCAN": {"vacuum_step_hafnia_less_silica_eV": -1.828, "slab_gap_eV": 3.633, "highest_filled_state_shares": {"O": 0.87, "Si": 0.03, "Hf": 0.0, "Tl": 0.08, "Y": 0.01}, "lowest_empty_state_shares": {"O": 0.39, "Si": 0.0, "Hf": 0.6, "Tl": 0.01, "Y": 0.0}, "threshold_shift_V": 0.126, "largest_force_left_eV_per_angstrom": 0.424, "dopants": {"Tl": {"effective_coordination_number": 3.71, "oxygen_bond_angstrom": 2.666, "share_of_its_oxygens_on_Si": 0.67, "share_of_its_oxygens_on_Hf": 0.4}, "Y": {"effective_coordination_number": 5.13, "oxygen_bond_angstrom": 2.253, "share_of_its_oxygens_on_Si": 0.5, "share_of_its_oxygens_on_Hf": 0.61}}, "Si_O_Si_bridges": 40, "oxygens_on_one_Si": 16, "O_O_bonds": 0}, "structure_from_the_learned_potentials": {"cell_angstrom": [10.5, 10.5, 29.0], "elements": "O O O O O Si Si Si Si O Si Si O O O O O O O O Si Si O O Si Si O O O O Si O O Si Si O O Si O O Si Si Si Si O Si O O O O O O Si Si O O O Si O O O O O Si O O O O O Si O O Hf O Hf Hf Hf Hf O O O O O O O O O O O Hf O O O O O O O O O O O O O O Hf Hf Hf O O O O O Hf Hf Hf O O O O O Hf Hf Hf Hf Hf Hf O Hf O Hf Hf O O O O O Hf Hf O O Hf O O O Tl O O Y O Y O Y O Y O Tl Tl O Tl O", "tags": "0110100111100100111001010110001111000011111110111000011100000000001110012211112111212112212221211212122112122121212112121221222211221111212221121111111111111111", "positions_angstrom": [[1.5, 6.109, 8.522], [10.493, 1.886, 11.323], [0.295, 9.911, 11.648], [9.453, 1.032, 5.195], [7.989, 1.577, 14.507], [4.208, 8.184, 6.2], [9.647, 2.476, 5.99], [0.543, 10.443, 19.007], [0.516, 8.337, 11.426], [3.757, 9.335, 10.441], [7.51, 3.919, 9.462], [3.072, 6.487, 8.389], [7.533, 4.379, 7.891], [9.597, 4.636, 12.1], [8.498, 3.562, 5.576], [2.8, 2.696, 7.514], [2.148, 1.55, 9.782], [1.058, 3.964, 10.347], [2.034, 7.901, 11.734], [9.347, 2.106, 7.553], [7.524, 4.675, 6.305], [10.019, 4.448, 10.557], [7.769, 8.031, 7.634], [2.103, 2.662, 12.398], [6.704, 9.218, 7.664], [0.135, 6.853, 8.861], [1.581, 10.243, 20.229], [3.265, 4.152, 5.43], [8.193, 6.123, 5.92], [9.105, 8.671, 5.394], [1.468, 2.488, 10.946], [1.218, 1.315, 18.42], [9.188, 0.336, 9.662], [5.72, 2.224, 10.988], [9.963, 10.041, 5.706], [0.976, 9.902, 5.187], [5.645, 8.907, 6.479], [2.952, 1.328, 8.379], [5.619, 0.584, 10.978], [4.341, 3.001, 10.868], [8.009, 0.215, 13.627], [3.485, 7.858, 11.041], [9.723, 0.516, 11.162], [4.324, 6.456, 13.475], [9.735, 5.836, 9.714], [2.338, 2.895, 5.958], [8.405, 0.416, 12.086], [3.613, 6.74, 9.882], [7.061, 4.974, 10.617], [3.351, 7.867, 7.553], [0.69, 3.065, 5.825], [9.98, 10.101, 7.329], [4.397, 5.188, 6.068], [4.936, 10.232, 9.807], [5.942, 9.154, 9.102], [6.267, 2.647, 12.523], [5.934, 4.643, 5.865], [2.359, 10.478, 5.802], [3.961, 5.355, 7.636], [3.424, 9.337, 5.38], [2.252, 0.192, 7.434], [2.692, 1.472, 5.207], [4.458, 0.77, 8.642], [8.807, 7.499, 6.527], [10.143, 7.243, 7.39], [4.354, 6.725, 5.453], [0.261, 8.137, 9.827], [9.012, 3.433, 9.819], [6.655, 2.561, 9.696], [9.003, 0.622, 8.11], [7.481, 0.161, 7.68], [10.043, 7.541, 12.428], [4.017, 5.058, 23.384], [5.167, 3.307, 23.809], [8.067, 8.667, 19.637], [5.344, 3.396, 17.996], [9.977, 5.246, 19.652], [5.923, 1.549, 14.937], [10.417, 3.316, 23.813], [6.096, 3.05, 16.21], [4.018, 5.083, 17.883], [9.511, 10.396, 19.75], [2.725, 3.314, 23.76], [0.379, 9.389, 17.805], [5.488, 5.058, 21.995], [4.133, 3.339, 19.809], [6.455, 7.178, 16.606], [5.487, 8.56, 21.993], [10.414, 10.315, 23.808], [9.006, 7.467, 14.139], [7.972, 10.314, 23.758], [8.014, 8.564, 21.801], [5.488, 1.561, 21.99], [4.118, 2.009, 14.4], [2.722, 10.311, 23.755], [6.666, 4.987, 18.242], [8.564, 5.522, 14.582], [2.766, 1.566, 21.8], [6.503, 10.01, 20.186], [2.765, 8.565, 21.796], [10.164, 5.111, 17.738], [5.164, 10.31, 23.805], [5.162, 6.808, 23.808], [7.114, 7.722, 13.841], [5.93, 8.548, 15.179], [1.353, 10.316, 22.282], [5.572, 0.15, 18.275], [8.015, 5.062, 21.803], [10.413, 6.812, 23.809], [7.523, 9.531, 17.907], [7.97, 6.817, 23.759], [6.358, 7.362, 19.987], [6.606, 3.31, 22.283], [8.511, 1.73, 19.321], [1.356, 3.317, 22.285], [9.113, 3.461, 19.866], [3.891, 6.766, 19.82], [8.017, 1.566, 21.802], [4.096, 1.656, 17.833], [7.974, 3.314, 23.76], [2.888, 4.986, 19.711], [4.015, 8.559, 23.381], [9.265, 8.563, 23.386], [5.425, 6.581, 18.248], [6.602, 6.81, 22.284], [9.268, 5.062, 23.387], [2.721, 6.815, 23.751], [4.02, 1.56, 23.384], [1.241, 6.25, 20.028], [2.834, 1.681, 19.595], [6.604, 10.311, 22.283], [0.237, 8.565, 21.996], [1.563, 3.443, 20.138], [6.548, 1.932, 18.889], [6.454, 10.212, 13.849], [8.91, 6.914, 19.32], [9.269, 1.565, 23.387], [4.445, 8.637, 20.196], [0.238, 1.569, 21.997], [2.766, 5.06, 21.798], [1.351, 6.814, 22.28], [5.602, 10.443, 16.202], [4.336, 7.57, 14.69], [0.236, 5.064, 21.994], [7.34, 7.464, 10.784], [4.564, 7.433, 12.152], [4.814, 8.66, 18.216], [8.325, 5.751, 16.761], [9.024, 9.653, 14.354], [7.479, 4.495, 12.812], [5.529, 5.345, 13.432], [3.984, 3.596, 12.885], [4.091, 0.072, 19.798], [9.186, 10.053, 16.567], [9.05, 1.46, 17.519], [1.283, 7.115, 17.066], [2.254, 1.105, 15.557], [2.998, 5.552, 13.423], [0.694, 4.223, 13.957], [9.367, 7.655, 16.095]]}, "structure_after_r2SCAN": {"cell_angstrom": [10.5, 10.5, 29.0], "elements": "O O O O O Si Si Si Si O Si Si O O O O O O O O Si Si O O Si Si O O O O Si O O Si Si O O Si O O Si Si Si Si O Si O O O O O O Si Si O O O Si O O O O O Si O O O O O Si O O Hf O Hf Hf Hf Hf O O O O O O O O O O O Hf O O O O O O O O O O O O O O Hf Hf Hf O O O O O Hf Hf Hf O O O O O Hf Hf Hf Hf Hf Hf O Hf O Hf Hf O O O O O Hf Hf O O Hf O O O Tl O O Y O Y O Y O Y O Tl Tl O Tl O", "tags": "0110100111100100111001010110001111000011111110111000011100000000001110012211112111212112212221211212122112122121212112121221222211221111212221121111111111111111", "positions_angstrom": [[1.5, 6.109, 8.522], [10.582, 1.946, 11.34], [0.495, 9.986, 11.587], [9.453, 1.032, 5.195], [8.169, 1.762, 14.263], [4.208, 8.184, 6.2], [9.647, 2.476, 5.99], [1.231, 10.63, 18.837], [0.665, 8.404, 11.337], [3.794, 9.357, 10.46], [7.634, 3.926, 9.474], [3.072, 6.487, 8.389], [7.533, 4.379, 7.891], [9.704, 4.621, 12.13], [8.498, 3.562, 5.576], [2.8, 2.696, 7.514], [2.176, 1.572, 9.79], [1.176, 4.049, 10.418], [2.134, 7.904, 11.762], [9.347, 2.106, 7.553], [7.524, 4.675, 6.305], [10.12, 4.531, 10.578], [7.769, 8.031, 7.634], [2.269, 2.628, 12.374], [6.704, 9.218, 7.664], [0.176, 6.915, 8.856], [2.292, 10.425, 20.044], [3.265, 4.152, 5.43], [8.193, 6.123, 5.92], [9.105, 8.671, 5.394], [1.55, 2.545, 10.941], [1.868, 1.519, 18.277], [9.303, 0.353, 9.636], [5.82, 2.246, 10.981], [9.963, 10.041, 5.706], [0.976, 9.902, 5.187], [5.645, 8.907, 6.479], [2.952, 1.328, 8.379], [5.653, 0.615, 10.967], [4.472, 3.072, 10.818], [8.157, 0.322, 13.531], [3.576, 7.866, 11.042], [9.869, 0.551, 11.11], [4.577, 6.539, 13.512], [9.817, 5.963, 9.822], [2.338, 2.895, 5.958], [8.541, 0.377, 11.985], [3.647, 6.746, 9.88], [7.203, 4.911, 10.695], [3.351, 7.867, 7.553], [0.69, 3.065, 5.825], [9.98, 10.101, 7.329], [4.397, 5.188, 6.068], [4.964, 10.252, 9.807], [5.951, 9.161, 9.104], [6.303, 2.653, 12.548], [5.934, 4.643, 5.865], [2.359, 10.478, 5.802], [3.961, 5.355, 7.636], [3.424, 9.337, 5.38], [2.252, 0.192, 7.434], [2.692, 1.472, 5.207], [4.458, 0.77, 8.642], [8.807, 7.499, 6.527], [10.143, 7.243, 7.39], [4.354, 6.725, 5.453], [0.442, 8.24, 9.737], [9.188, 3.532, 9.727], [6.845, 2.526, 9.748], [9.003, 0.622, 8.11], [7.481, 0.161, 7.68], [10.135, 7.608, 12.275], [4.768, 5.266, 23.205], [5.918, 3.515, 23.63], [8.79, 8.863, 19.451], [5.968, 3.592, 17.763], [10.736, 5.432, 19.489], [6.074, 1.662, 14.771], [11.168, 3.524, 23.634], [6.448, 3.256, 15.883], [4.696, 5.318, 17.7], [10.207, 10.61, 19.583], [3.476, 3.522, 23.58], [1.036, 9.551, 17.658], [6.239, 5.266, 21.816], [4.823, 3.559, 19.606], [7.124, 7.397, 16.469], [6.238, 8.768, 21.813], [11.165, 10.523, 23.628], [9.254, 7.58, 14.036], [8.723, 10.522, 23.579], [8.765, 8.771, 21.622], [6.239, 1.769, 21.811], [4.217, 2.112, 14.368], [3.474, 10.519, 23.576], [7.339, 5.145, 18.035], [8.902, 5.65, 14.569], [3.518, 1.774, 21.621], [7.234, 10.206, 20.01], [3.516, 8.773, 21.616], [10.967, 5.3, 17.587], [5.916, 10.518, 23.626], [5.913, 7.016, 23.628], [7.36, 7.814, 13.702], [6.306, 8.678, 15.113], [2.104, 10.524, 22.103], [6.243, 0.359, 18.131], [8.767, 5.27, 21.624], [11.164, 7.02, 23.63], [8.225, 9.743, 17.743], [8.722, 7.024, 23.579], [7.107, 7.563, 19.814], [7.357, 3.518, 22.104], [9.221, 1.932, 19.062], [2.107, 3.524, 22.105], [9.794, 3.671, 19.616], [4.663, 6.924, 19.731], [8.768, 1.774, 21.623], [4.781, 1.837, 17.714], [8.726, 3.522, 23.581], [3.592, 5.213, 19.52], [4.766, 8.767, 23.202], [10.016, 8.771, 23.207], [6.122, 6.759, 18.107], [7.353, 7.018, 22.104], [10.02, 5.27, 23.208], [3.472, 7.023, 23.572], [4.772, 1.768, 23.204], [1.972, 6.496, 19.88], [3.522, 1.869, 19.394], [7.355, 10.519, 22.104], [0.988, 8.773, 21.817], [2.252, 3.679, 19.966], [7.262, 2.152, 18.611], [6.608, 10.323, 13.714], [9.603, 7.073, 19.048], [10.02, 1.773, 23.208], [5.154, 8.831, 20.04], [0.99, 1.777, 21.817], [3.517, 5.268, 21.619], [2.102, 7.022, 22.101], [6.092, 10.587, 16.103], [4.7, 7.648, 14.726], [0.988, 5.272, 21.815], [7.344, 7.428, 10.83], [4.684, 7.478, 12.142], [5.49, 8.83, 18.07], [9.063, 6.002, 16.766], [9.132, 9.764, 14.31], [7.677, 4.433, 12.963], [5.752, 5.409, 13.396], [4.127, 3.714, 12.836], [4.805, 0.271, 19.676], [9.863, 10.201, 16.373], [9.755, 1.644, 17.265], [2.023, 7.336, 16.761], [2.139, 0.978, 14.293], [3.23, 5.658, 13.516], [0.831, 4.405, 14.059], [10.054, 7.813, 15.856]]}, "run_times": ["melt and quench of 2 cells with the learned potential PET-MAD, 64 runs (160 atoms): 2,143 to 5,660 s each on 4 vCPUs (AMD EPYC, Intel Xeon).", "r²SCAN relaxation, 124 runs (160 atoms): 97 to 1,588 s each on 16 vCPUs (AMD EPYC, Intel Xeon).", "HSE06 single point, 4 runs (160 atoms): 531 to 1,010 s each on 16 vCPUs (AMD EPYC, Intel Xeon)."]}